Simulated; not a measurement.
{"formula": "V3Mn4Fe", "space_group": "P4/mmm", "property": "plasma frequency and Fermi velocity", "method": {"name": "r²SCAN", "program": "The DFT code and BoltzTraP2 26.3.1", "known_error": "In our tests on 28 metals, its plasma frequencies missed the measured ones by 13% in the median and were mostly too high, most of all in the magnets Fe and FeSn, at 1.7 and 2.6 times the measured."}, "notes": ["BoltzTraP2 interpolated the bands from 1224 irreducible k-points. The sums over the Fermi surface are at 300 K, without spin–orbit coupling. The plasma frequency is Drude's, unscreened. All electrons are taken to have one mean free path λ, which isn't calculated. Correlations that make electrons heavier are left out.", "These are the figures of the magnetic order that is given, and can change much with that order.", "The remaining notes are on the crystal's structure and ground state.", "r²SCAN puts the magnetic metals Cr, Fe and Co too low in energy beside many of their compounds, so one that has been made can seem unstable, most of all where that element is among its competing phases.", "r²SCAN can give a metal moments that are too large, or that the real one lacks, and can choose the wrong order.", "r²SCAN's large moments on V made several metals' volumes over 5% too large in our tests."], "values": {"plasma_frequency_eV": 3.4, "rms_fermi_velocity_1e5_m_per_s": 2.93, "resistivity_times_mean_free_path_1e-16_ohm_m2": 14.1, "lowest_plasma_frequency_eV": 2.77, "highest_plasma_frequency_eV": 3.68, "resistivity_times_mean_free_path_along_best_axis_1e-16_ohm_m2": 11.4, "resistivity_times_mean_free_path_along_worst_axis_1e-16_ohm_m2": 27.0, "spin_polarisation_of_current_percent": 3}, "structure": {"cell": {"a": 2.984, "c": 11.738}, "sites": [["V", "1a", 0, 0, 0], ["V", "2g", 0, 0, 0.254], ["Mn", "2h", 0.5, 0.5, 0.1255], ["Mn", "2h", 0.5, 0.5, 0.3733], ["Fe", "1b", 0, 0, 0.5]], "relaxed_in": "r²SCAN", "starting_structure": "a calculated one from the Alexandria database"}, "ground_state": {"method": "r²SCAN", "program": "dft", "energy_above_hull_meV_per_atom": 60, "magnetic_order": "ferrimagnetic"}, "notes_on_the_results": {"notes": ["The plasma frequency is 3.68 eV in the ab plane and 2.77 along c, with a root mean square of 3.40.", "The resistivity times λ is 11.4 × 10⁻¹⁶ Ω m² in the ab plane and 27.0 along c, with a harmonic mean of 14.1.", "The mean plasma frequency is 2.44 eV for the majority spin and 2.37 eV for the minority spin, which add in squares. In these sums the two spins have 0.21 and 0.46 states per eV and atom, with root-mean-square velocities of 3.74 and 2.47 × 10⁵ m/s. With one relaxation time, the current's spin polarisation is 3%, in favour of the majority spin."]}, "run_times": {"this_property": ["r²SCAN single point with band energies, 9 runs (8 atoms, 864 k-points, spin-polarised): from 12 s (bands at 84 k-points) to 22 s (bands at 408 k-points) on 16 vCPUs (AMD EPYC), summing to 2.6 min.", "BoltzTraP2, band interpolation and Boltzmann transport, 4 runs (8 atoms): from 13 s (20 bands, 468 irreducible k-points) to 21 s (20 bands, 1,224 irreducible k-points) on 4 vCPUs (Intel Xeon), summing to 63 s.", "Together these used 46 vCPU-minutes."]}}